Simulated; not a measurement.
{"formula": "SrCaVF6", "space_group": "P-31c", "property": "band gap and magnetic moments under pressure", "method": {"name": "r²SCAN+U (U = 1 eV on V), from cells of slightly less and more volume with the shape and atoms relaxed, at 0 K", "program": "dft", "known_error": "In our tests of r²SCAN on nine mostly stiff crystals without moments, the gap's dE/d ln V was on average 1.0 eV from the measured one and its dE/dP 7 meV per GPa, though a soft crystal's error per GPa can be many times that, and those tests say nothing of a magnet's slopes."}, "notes": ["The remaining notes are on the crystal's structure and ground state.", "In our tests on five chlorides and bromides, the gap in r²SCAN with a U was up to 1.5 eV too narrow. We have tested no fluoride, whose gap may be several eV too narrow.", "r²SCAN+U can choose the wrong magnetic order, or give one to a crystal that really has none."], "caution": "Some of these results are doubtful; see the notes after them.", "values": {"gap_slope_with_pressure_meV_per_GPa": 12.7, "gap_slope_with_log_volume_eV": -0.77, "least_direct_gap_slope_with_log_volume_eV": -0.82, "log_moment_slope_with_log_volume": 0.01, "hydrostatic_bulk_modulus_GPa": 60.7}, "structure": {"cell": {"a": 5.668, "c": 10.229}, "sites": [["Sr", "2b", 0, 0, 0], ["Ca", "2c", "1/3", "2/3", 0.25], ["V", "2d", "2/3", "1/3", 0.25], ["F", "12i", 0.0212, 0.3603, 0.6385]], "relaxed_in": "r²SCAN+U (U = 1 eV on V)", "starting_structure": "a calculated one from the Alexandria database"}, "ground_state": {"method": "r²SCAN+U", "program": "dft", "energy_above_hull_meV_per_atom": 74, "band_gap_eV": 2.43, "magnetic_order": "ferromagnetic", "kind_of_order_is_decided_in_this_method": false}, "notes_on_the_results": {"notes": ["With 2% less and more volume (steps of 0.02 in ln V), and the shape and atoms relaxed, in the same magnetic order, the pressure changes by +1.24 and −1.19 GPa, which is a bulk modulus of 60.7 GPa. Each 1% of volume changes a by 0.12% and c by 0.77%.", "The r²SCAN+U gap changes by +12 meV when squeezed and by −18 meV when stretched, so dE/d ln V is −0.77 eV and dE/dP is 12.7 meV per GPa.", "The least direct gap changes by +13 meV when squeezed and by −19 meV when stretched, so its dE/d ln V is −0.82 eV and its dE/dP is 13.5 meV per GPa.", "The integral of the spin density's size, which is 0.34 μB per atom, changes by −0.02% when squeezed and by +0.02% when stretched, so d ln m/d ln V is 0.01. The net moment doesn't change.", "A slope of under 1 eV in the volume is within the method's error, so even its sign is unsure.", "The remaining notes are on the crystal's structure and ground state.", "The magnetic order is undecided, since the lowest states are too close to rank with confidence.", "The gap depends on the order: in r²SCAN+U and on the same k-points, another state, with opposed spins and no net moment, has a gap that is 0.11 eV wider."]}, "run_times": {"this_property": ["r²SCAN+U relaxation in a fixed cell, 7 runs (18 atoms, 196 k-points, spin-polarised): from 13 s (1 step) to 24 s (4 steps) on 16 vCPUs (AMD EPYC), summing to 2.1 min.", "r²SCAN+U single point with band energies, 3 runs (18 atoms, 196 k-points, bands at 32 k-points, spin-polarised): 15 to 19 s each on 16 vCPUs (AMD EPYC), summing to 49 s.", "Together these used 47 vCPU-minutes."]}}